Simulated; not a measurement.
{"formula": "SbNS", "space_group": "P2_1/c", "property": "lattice thermal conductivity", "of": {"temperature_K": 300}, "method": {"name": "harmonic phonons by finite displacements in r²SCAN+rVV10", "program": "Our DFT code for the forces and phonopy 4.13 for the interpolation, with our own scripts for the force constants and sums", "known_error": "In our tests of r²SCAN, 11 of 136 crystals with a measured structure had an imaginary mode, and in 7 crystals whose lowest mode was at 20i to 73i cm⁻¹, VASP's lay within 9 cm⁻¹ of it."}, "notes": ["Wavevectors q are in the reciprocal axes of the conventional cell.", "The values leave out spin–orbit coupling.", "The remaining notes are on the crystal's structure and ground state.", "The gap in r²SCAN+rVV10 is typically 20 to 30% too narrow, by our tests."], "caution": "The crystal's structure or ground state is in some doubt; see the notes after the results.", "structure": {"cell": {"a": 11.352, "b": 5.011, "c": 8.609, "beta": 131.83}, "sites": [["Sb", "4e", 0.0964, 0.1656, 0.1858], ["N", "4e", 0.4972, 0.1066, -0.016], ["S", "4e", 0.1563, 0.6841, 0.9346]], "relaxed_in": "r²SCAN+rVV10", "starting_structure": "a calculated one from the Alexandria database"}, "values": {"conductivity_W_per_m_K": null}, "ground_state": {"method": "r²SCAN+rVV10", "program": "our DFT code", "energy_above_hull_meV_per_atom": 90, "magnetic_order": "none"}, "notes_on_the_results": {"notes": ["No conductivity was calculated, since the Boltzmann equation needs every phonon to be real.", "There are imaginary modes at 1 of the 8 wavevectors that were calculated. The lowest calculated mode is 19i cm⁻¹ at q = (0, 1/2, 1/2). It has 56% of its kinetic energy on Sb, 22% on S and 22% on N. N moves furthest. So the crystal would probably distort at 0 K, unless zero-point motion prevents it. Heat can make such a structure stable, which harmonic phonons can't show.", "The remaining notes are on the crystal's structure and ground state.", "The crystal's relaxation moved far from the starting structure."]}, "run_times": {"this_property": ["Our DFT code, r²SCAN+rVV10 single point (12 atoms, 64 k-points): 24 s on 4 vCPUs (AMD EPYC).", "Our DFT code, r²SCAN+rVV10 single point, 81 runs: from 6 s (12 atoms, 64 k-points) to 35 s (24 atoms, 32 k-points) on 16 vCPUs, summing to 21 min.", "Our DFT code, r²SCAN DFPT permittivity and Born charges with their ground state (12 atoms, 48 k-points, further k-points of its own for the field's response): 33 s on 16 vCPUs (AMD EPYC).", "phonopy, phonon spectrum and thermal properties from given force constants (12 atoms): 3 s on 4 vCPUs (AMD EPYC).", "phonopy, phonon density of states from given force constants (12 atoms): 2 s on 4 vCPUs (AMD EPYC).", "Together these used 5.9 vCPU-hours."]}}